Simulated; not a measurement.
{"formula": "Ba3Mg2Zn3", "space_group": "Cmcm", "property": "plasma frequency and Fermi velocity", "method": {"name": "r²SCAN", "program": "The DFT code and BoltzTraP2 26.3.1", "known_error": "In our tests on 28 metals, its plasma frequencies missed the measured ones by 13% in the median and were mostly too high, most of all in the magnets Fe and FeSn, at 1.7 and 2.6 times the measured."}, "notes": ["BoltzTraP2 interpolated the bands from 1340 irreducible k-points. The sums over the Fermi surface are at 300 K, without spin–orbit coupling. The plasma frequency is Drude's, unscreened. All electrons are taken to have one mean free path λ, which isn't calculated. Correlations that make electrons heavier are left out.", "These are the figures of the magnetic order that is given, and can change much with that order."], "caution": "The crystal's structure or ground state is in some doubt; see the notes after the results.", "structure": {"cell": {"a": 4.551, "b": 14.161, "c": 16.352}, "sites": [["Ba", "4c", 0, 0.1691, 0.25], ["Ba", "8f", 0, 0.4411, 0.1118], ["Mg", "8f", 0, 0.2717, 0.5699], ["Zn", "4c", 0, 0.8446, 0.25], ["Zn", "8f", 0, 0.1151, 0.0386]], "relaxed_in": "r²SCAN", "starting_structure": "a calculated one from the Alexandria database"}, "values": {"plasma_frequency_eV": 2.86, "rms_fermi_velocity_1e5_m_per_s": 4.1, "resistivity_times_mean_free_path_1e-16_ohm_m2": 26.1, "lowest_plasma_frequency_eV": 2.07, "highest_plasma_frequency_eV": 3.76, "resistivity_times_mean_free_path_along_best_axis_1e-16_ohm_m2": 15.4, "resistivity_times_mean_free_path_along_worst_axis_1e-16_ohm_m2": 46.3, "spin_polarisation_of_current_percent": 4}, "ground_state": {"method": "r²SCAN", "program": "dft", "energy_above_hull_meV_per_atom": 36, "magnetic_order": "ferromagnetic", "kind_of_order_is_decided_in_this_method": false}, "notes_on_the_results": {"notes": ["The plasma frequency is 3.76 eV along a, 2.47 along b and 2.07 along c, with a root mean square of 2.86.", "The resistivity times λ is 15.4 × 10⁻¹⁶ Ω m² along a, 35.3 along b and 46.3 along c, with a harmonic mean of 26.1.", "The mean plasma frequency is 2.06 eV for the majority spin and 1.98 eV for the minority spin, which add in squares. In these sums the two spins have 0.31 and 0.30 states per eV and atom, with root-mean-square velocities of 4.13 and 4.06 × 10⁵ m/s. With one relaxation time, the current's spin polarisation is 4%, in favour of the majority spin.", "The remaining notes are on the crystal's structure and ground state.", "The magnetic order is undecided, since a rougher run with opposed spins, which are slight within the atomic spheres, ended near or below parallel spins and wasn't followed up. DFT often gives a metal weak moments that the real one lacks, so this one's may not be real."]}, "run_times": {"this_property": ["r²SCAN single point with band energies, 10 runs (16 atoms, 225 k-points, spin-polarised): from 84 s (bands at 40 k-points) to 2.9 min (bands at 320 k-points) on 16 vCPUs (AMD EPYC), summing to 23 min.", "BoltzTraP2, band interpolation and Boltzmann transport, 5 runs (16 atoms): from 4 s (22 bands, 40 irreducible k-points) to 16 s (23 bands, 1,340 irreducible k-points) on 4 vCPUs (AMD EPYC), summing to 37 s.", "Together these used 6.1 vCPU-hours."]}}